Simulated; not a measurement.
{"formula": "NaPN2", "space_group": "I-42d", "property": "relaxed structure and formation energy", "method": {"name": "r²SCAN", "program": "dft", "known_error": "On compounds other than oxides and halides in our tests, it missed measured formation enthalpies by 0.06 eV per atom and volumes by 1.6% on average. Its competing phases and elements may have used one too. Put on one zero, their energies agreed within 0.13 meV per atom in nine of ten, but about one magnetic run in fifty ended in another state."}, "notes": ["A learned potential took the relaxation's first steps, and DFT finished it. No distortion of lower symmetry was looked for, except any that an order of spins or orbitals brings, so the crystal may be unstable against one.", "The hull is built from a list of measured and predicted phases of these elements, in the same method. Most of those were relaxed by a learned potential and then loosely by DFT, which in a few left the potential's cell as it was.", "The measured crystal that matches it was made under high pressure, and may be only metastable at normal pressure.", "The formation energy is relative to bcc Na, black P (measured enthalpies usually start from red P or else from white P, which lies higher) and N₂ molecules.", "Our list of phases has no other structure of this formula, so none was compared.", "The gap in r²SCAN is typically 20 to 30% too narrow, by our tests."], "structure": {"cell": {"a": 4.959, "c": 6.983}, "sites": [["Na", "4a", 0, 0, 0], ["P", "4b", 0, 0, 0.5], ["N", "8d", 0.3741, 0.25, 0.125]], "relaxed_in": "r²SCAN", "before_relaxation": {"source": "a measured one from the Crystallography Open Database", "space_group": "I-42d", "cell": {"a": 4.972, "c": 6.976}, "sites": [["Na", "4a", 0, 0, 0], ["P", "4b", 0, 0, 0.5], ["N", "8d", 0.3761, 0.25, 0.125]]}}, "values": {"formation_energy_eV_per_atom": -0.804, "energy_above_hull_meV_per_atom": 0, "cohesive_energy_eV_per_atom": 4.31, "band_gap_eV": 5.3, "gap_is_direct": false, "least_direct_gap_eV": 5.45, "density_g_per_cm3": 3.17, "volume_Å3_per_atom": 10.73, "magnetic_order": "none", "dimensions_of_bonding": 3, "is_polar": false, "nearest_neighbours_Å": {"P–N": 1.64, "Na–N": 2.4}, "neighbours": {"Na": "8 N (4 at 2.40 and 4 at 2.96 Å) [4 more N at 3.45 Å]", "P": "4 N at 1.64 Å", "N": "2 P at 1.64 Å (135° apart) and 4 Na (2 at 2.40 and 2 at 2.96 Å)"}, "shortest_distances_of_other_pairs_Å": {"Na–Na": 3.03, "Na–P": 3.03}, "lowest_mixture_of_other_formulas": [{"formula": "Na3P6N11", "space_group": "P4_132", "share_of_atoms": 0.833, "formation_energy_eV_per_atom": -0.702, "structure_is_from": "the Materials Project"}, {"formula": "Na", "share_of_atoms": 0.104}, {"formula": "NaN2", "space_group": "P4/mmm", "share_of_atoms": 0.062, "formation_energy_eV_per_atom": -0.142, "structure_is_from": "OQMD"}], "energy_above_that_mixture_meV_per_atom": -210}, "measured": ["Measured at an unlisted temperature: a = 4.972 Å and c = 6.976 Å (Landskron et al., Zeitschrift für anorganische und allgemeine Chemie 627, 2469, 2001; COD 1537232). That crystal was made under high pressure. The relaxed volume is 0.4% smaller. In the measured cell, the relaxed fractional coordinates put every atom within 0.01 Å of its measured place.", "Measured: volume 10.78 Å³/atom (diffraction)."], "notes_on_the_results": {"notes": ["Through its 8 N, Na shares faces with 4 Na, edges with 6 P, and corners with 12 Na and 4 P. Through its 4 N, P shares edges with 6 Na, and corners with 4 Na and 4 P (P–N–P 135°).", "The relaxed crystal is itself among the listed phases, one from the Materials Project, and the Materials Project or the COD lists a sample in its space group.", "No moments survive from a start with parallel spins.", "The band gap is indirect, from a point near k = (0.37, 0.37, 0) to Γ. The least direct gap lies at Γ. Here k is in the reciprocal axes of the conventional cell."]}, "run_times": {"relaxation_and_ground_state": ["r²SCAN single point, 2 runs (8 atoms): 5 s (5×5×5 k-mesh, spin-polarised) and 7 s (432 k-points) on 4 vCPUs (AMD EPYC).", "r²SCAN relaxation (8 atoms, 5×5×5 k-mesh, 5 steps): 9 s on 4 vCPUs (AMD EPYC).", "r²SCAN single point with band energies, 2 runs (8 atoms, 5×5×5 k-mesh): 5 s (bands at 11 k-points) and 7 s (bands at 71 k-points) on 4 vCPUs (AMD EPYC).", "Together these used 2.2 vCPU-minutes."]}}